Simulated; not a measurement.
{"formula": "FeRhAs4", "space_group": "P2/m", "property": "Bader charges", "method": {"name": "r²SCAN, with Bader's analysis of the density", "program": "our DFT code", "known_error": "In our tests on over 100 crystals, our DFT code's and VASP's mean charges of an element differed by 0.01 e in the median, and by about 0.3 e at most, in perchlorates, where our DFT code's match a calculation with all the electrons."}, "notes": ["Sites are numbered by element in the order of the structure's list, and are given only where an element's atoms differ by 0.05 e or more.", "A Bader charge is not an oxidation state: in a salt it's usually smaller, and in an alloy it also counts how the atoms share the space.", "Our own script averages the atoms' charges, and gives any maximum of the density on a bond between two like atoms of a non-metal or metalloid to those atoms.", "Electrons between the atoms, as in an electride, count as an atom's unless the density has a maximum there.", "The remaining notes are on the crystal's structure and ground state.", "r²SCAN puts the magnetic metals Cr, Fe and Co too low in energy beside many of their compounds, so one that has been made can seem unstable, most of all where that element is among its competing phases.", "r²SCAN can give a metal moments that are too large, or that the real one lacks, and can choose the wrong order."], "caution": "The crystal's structure or ground state is in some doubt; see the notes after the results.", "structure": {"cell": {"a": 5.274, "b": 3.066, "c": 6.057, "beta": 89.9}, "sites": [["Fe", "1a", 0, 0, 0], ["Rh", "1h", 0.5, 0.5, 0.5], ["As", "2m", 0.1677, 0, 0.6419], ["As", "2n", 0.3133, 0.5, 0.1257]], "relaxed_in": "r²SCAN", "starting_structure": "a calculated one, made by putting other elements into a structure from the Materials Project or the Crystallography Open Database and relaxing it with the learned potential PET-OMat"}, "values": {"mean_charges_e": {"Fe": 0.34, "Rh": -0.1, "As": -0.06}, "charges_of_unlike_sites_e": {"As1": -0.01, "As2": -0.11}, "mean_basin_volumes_Å3": {"Fe": 10.9, "Rh": 15.8, "As": 17.8}}, "ground_state": {"method": "r²SCAN", "program": "our DFT code", "energy_above_hull_meV_per_atom": 31, "magnetic_order": "antiferromagnetic"}, "notes_on_the_results": {"notes": ["The remaining notes are on the crystal's structure and ground state.", "In its magnetic order, a distortion shifts atoms by up to 0.04 Å, which is averaged out in the structure that is given."]}, "run_times": {"this_property": ["Our DFT code, r²SCAN single point with Bader charges (24 atoms, 216 k-points, spin-polarised): 1.8 min on 16 vCPUs (AMD EPYC)."]}}